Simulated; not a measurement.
{"step": "Ir(C2H4)2(acac)* + O* → Ir(CH3C(O)CC(CH3)O)(C2H4)2* + OH*", "covered_by": "O*, 12 in the cell, or 7.4 a nm²", "abbreviations": {"acac": "acetylacetonate, C5H7O2"}, "face": "Ir(111)", "about": "Part of a network of reactions for the thermal atomic layer deposition of Ir on itself. The slab was cut from the crystal at rev-vdW-DF2's lattice (a = 3.859 Å), and is 11.1 Å thick, with its lowest 67% of atoms held. In rev-vdW-DF2's tests of this slab with Cl, CO and an adatom, a finer k-mesh than the energies' moved an energy of adsorption by up to 0.02 eV (1.0%), a wider cell (where the site was the same) by 0.05 eV (2.3%), and more held layers by 0.06 eV (2.9%), where the percentages are of those energies' mean size.", "method": "Plane-wave PAW DFT in our DFT code. rev-vdW-DF2 made the structures and vibrations, from starts that learned potentials proposed, and r²SCAN+rVV10, optB88-vdW and RPBE are single points on those structures. optB88-vdW is close kin to rev-vdW-DF2, so their agreement shows little. RPBE has no dispersion, so it binds large fragments too weakly, to the slab and to each other. A star marks what is adsorbed. Energies are electronic, with no zero-point energy unless they say so. PET-MAD ran with D3 dispersion. The slab is Ir150, with its lowest 100 atoms held, in a cell of 1.61 nm² by 30 Å, with a dipole correction. Its k-mesh is 2×2 shifted for structures and 3×3 shifted for energies, which are extrapolated from a Gaussian smearing of 0.2 eV. Each energy had a search for lower electronic states. rev-vdW-DF2's also tested for a magnet, and the other methods have spin only where it found one. In a bond or a structure the slab's atoms are marked (s) and the layer's (l), and z is from the slab's highest atom under the layer alone. Atoms count as bonded within 1.22 times the sum of their covalent radii plus 0.1 Å, and hollows of different stacking aren't told apart. Wavenumbers are with the slab held still, so by the reduced mass the stretch of a bond to one of its atoms is too low, by up to about half where that atom is much the lighter. The layer is held still too, so the stretch of a heavy atom's bond to one of its light atoms can be several times too low. The layer's copies are spectators, and whatever the equation names is added to them. Every structure has that same count, which stay whole on the slab but are arranged anew, and its energy is taken against the layer alone, as its own search arranged it, which needn't be the lowest way. What is added can squeeze the spectators into the rest of a small cell, which can cost more than on a wide face at this coverage. Only a metal atom that is added, bare or in a complex, may bond to spectators, and not if one of its ligands is their like. Any other bond to one counts as another species, and so as another step. Whether such a layer would form, or last at a process's temperature, isn't tested here. Each reactant and product is at its lowest found, in a cell of its own with the whole layer. But Ir(C2H4)2(acac)* was sought by landing the free molecule, so a lower form may lie behind a barrier. A path may pass through such a form, and the values still count from the given one.", "the_layer_alone_in_rev-vdW-DF2": {"copies_by_their_bonds": {"O to 3 Ir": 12}}, "search": "The learned potential PET-MAD began 18 scans and 40 guesses with the bonds half made, tried tops in 64 further arrangements of the spectators, and refined the lowest. DFT tried 3 of its lowest paths, and a lower one may exist. Moves between sites, of the spectators too, are taken to be faster than the step.", "known_errors": ["Against 15 barriers of small molecules on Ru, Rh, Ir and NiAl, derived from measurements (three are those of functionals that match molecular beams, one of them RPBE), the mean absolute error was 0.41 eV (46% of the mean size) in rev-vdW-DF2, 0.50 (55%) in r²SCAN+rVV10, 0.35 (39%) in optB88-vdW and 0.16 (18%) in RPBE. On average rev-vdW-DF2 put the 7 from the gas 0.56 eV (77%) too low, the 5 splittings on the surface 0.29 eV (31%) too low and the 3 recombinations 0.28 eV (22%) too high. In rev-vdW-DF2, 29 differences between them of over 0.2 eV (0.87 on average) were 58% off, and 86% had the right sign. So rev-vdW-DF2 missed our pass mark (0.2 eV and 25%, with differences under 50% off and 85% right in sign). RPBE met it. Trends between faces are barely tested. No measured case had a halogen, a precursor or a large ligand, or was on Mo or a silicide.", "In all 26 whole reactions that were checked against tabulated enthalpies (of metal halides, carbonyls and RuO₄), all four methods put the way from the gaseous precursor to the film too far uphill, by a mean 1.6 to 1.9 eV a molecule (47% to 57% of the mean size). Their spread doesn't show this error, and how it's shared among the steps is unknown.", "That check is of clean faces. Among spectators only two values were checked, water's binding among O on Ru and CO's barrier to burning among O on Rh (with 0.44 of a layer, against the measured 0.5), and the mean absolute error was 0.18 eV (20% of the mean size) in rev-vdW-DF2, 0.33 (37%) in r²SCAN+rVV10, 0.18 (21%) in optB88-vdW and 0.27 (30%) in RPBE. These are too few for a pass.", "A lower arrangement may exist. A fragment that is no step's reactant has seldom had such a start.", "Of 161 random states and tops on covered faces, a search twice as long from another seed found one lower by over 0.1 eV for 29 (18%), by 1.12 eV at most, and only a higher one for 25. It found one for 1 of the 2 that had none.", "In 14 random cases with no spin in the narrower cells, VASP's r²SCAN+rVV10 gave the saddles' heights over their two ends within 0.008 eV of this program's on average (1.0% of their mean size), and 0.04 eV at worst."], "outcome": "The top is a saddle that was converged on DFT's forces, with a negative curvature along its mode. DFT relaxations from its two sides gave the structures before and after it. Those could stop at 0.05 eV/Å, so either may be a shelf and no true minimum.", "top_above_the_reactants_eV": {"covered": {"rev-vdW-DF2": 1.37, "r²SCAN+rVV10": 1.41, "optB88-vdW": 1.39, "RPBE": 1.45, "range": "0.08 eV, 6% of their mean size (0.04 eV without RPBE)"}, "clean": {"rev-vdW-DF2": 1.45, "r²SCAN+rVV10": 1.55, "optB88-vdW": 1.49, "RPBE": 1.53}}, "rise_of_the_top_from_the_clean_face_eV": {"rev-vdW-DF2": 1.46, "r²SCAN+rVV10": 1.32, "optB88-vdW": 1.44, "RPBE": 1.99, "range": "0.67 eV, 43% of their mean size (0.14 eV without RPBE)", "signs": "agree"}, "rates": {"about": "By transition-state theory, at kT/h over the highest in free energy of the top and the two sides, with no tunnelling, diffusion or count of equivalent paths. Where two fragments meet, a constant is per site, and is to be multiplied by both coverages. The adsorbate's atoms vibrate harmonically on a rigid slab, with imaginary modes and those under 50 cm⁻¹ raised to that, which understates the entropy of what is loosely bound. They leave out the layer's own vibrations and the entropy of its arrangements. The products apart have no energy here, so no rise to them is counted.", "°C": [200, 300, 400], "forward": {"rev-vdW-DF2_zero_point_change_to_the_top_eV": -0.17, "rev-vdW-DF2_prefactor_over_the_top_at_300_°C_per_s": "8.3e+12", "log10_rate_constant_per_s": {"rev-vdW-DF2": [0.1, 2.4, 4.0], "r²SCAN+rVV10": [-0.4, 2.0, 3.7], "optB88-vdW": [-0.1, 2.2, 3.9], "RPBE": [-0.7, 1.7, 3.4], "range": [0.8, 0.7, 0.6], "range_without_RPBE": [0.5, 0.4, 0.3]}}}, "in_rev-vdW-DF2": {"apart": {"Ir(C2H4)2(acac)*": "Ir to 2 Ir; C to 1 Ir (×2); O to 1 Ir", "O*": "O to 3 Ir"}, "along_the_path": {"before": {"eV_against_the_top_on_the_structures_mesh": -1.24, "parting_C20–H21_Å": 1.1, "forming_H21–O28_Å": 2.3, "bonded": "Ir to 2 Ir; C to 1 Ir (×2); O to 1 Ir; O to 3 Ir"}, "top": {"eV_against_the_top_on_the_structures_mesh": 0.0, "parting_C20–H21_Å": 1.43, "forming_H21–O28_Å": 1.16, "bonded": "Ir to 2 Ir; C to 1 Ir (×2); O to 1 Ir; O to 2 Ir"}, "after": {"eV_against_the_top_on_the_structures_mesh": -0.09, "parting_C20–H21_Å": 1.84, "forming_H21–O28_Å": 1.01, "bonded": "Ir to 2 Ir; C to 1 Ir (×2); O to 1 Ir; O to 2 Ir"}}, "at_the_top": {"bonds_to_the_slab_Å": {"Ir1–Ir(s)": [2.78, 2.84], "C18–Ir(s)": [2.22], "O19–Ir(s)": [2.05], "C20–Ir(s)": [2.06], "O28–Ir(s)": [2.08, 2.09]}, "own_bonds_Å": {"Ir1–C2": 2.16, "Ir1–C5": 2.16, "C2–C5": 1.41, "Ir1–C8": 2.2, "Ir1–C11": 2.15, "C8–C11": 1.4, "C14–C18": 1.51, "Ir1–O19": 2.13, "C18–O19": 1.46, "C18–C20": 1.5, "C20–C22": 1.44, "C22–C23": 1.5, "Ir1–O27": 2.17, "C22–O27": 1.28, "H21–O28": 1.16}, "bader_charge_e": -0.34, "bader_charges_e": {"Ir1": 0.75, "C2": -0.08, "C5": -0.06, "C8": -0.06, "C11": -0.07, "C14": 0.03, "C18": 0.32, "O19": -0.91, "C20": -0.29, "C22": 0.77, "C23": 0.01, "O27": -1.05, "O28": -0.83}, "work_function_eV": {"the_layer_alone": 6.26, "with_it": 5.08}, "wavenumbers_cm-1": "1077i 65 84 103 111 125 138 153 164 175 180 188 213 225 247 258 265 268 274 327 336 377 381 404 420 452 474 480 487 513 554 565 641 690 723 737 747 807 815 905 916 933 939 973 989 996 998 1007 1013 1018 1042 1135 1178 1180 1182 1215 1250 1253 1328 1342 1346 1401 1407 1416 1419 1423 1424 1431 1480 1501 2911 2944 2995 3009 3025 3030 3030 3035 3037 3075 3103 3110 3126 3135", "to_the_nearest_spectators_Å": ["H12–O(l) 2.33", "H16–O(l) 2.59", "H26–O(l) 2.69"], "structure_Å": "Ir1 0.00 0.00 2.49; C2 -0.15 -1.13 4.32; H3 0.54 -0.75 5.08; H4 -1.19 -1.16 4.62; C5 0.32 -1.98 3.29; H6 -0.39 -2.65 2.79; H7 1.37 -2.28 3.23; C8 2.08 0.35 3.11; H9 2.38 -0.45 3.79; H10 2.76 0.51 2.28; C11 1.26 1.39 3.54; H12 1.25 2.34 3.01; H13 0.89 1.43 4.57; C14 -3.93 -0.88 3.09; H15 -4.96 -0.50 3.09; H16 -3.95 -1.98 3.01; H17 -3.46 -0.60 4.05; C18 -3.14 -0.27 1.95; O19 -1.83 -0.90 1.86; C20 -3.00 1.22 1.91; H21 -4.18 2.03 1.94; C22 -2.24 1.89 2.92; C23 -2.50 3.30 3.37; H24 -2.87 3.26 4.41; H25 -3.24 3.83 2.76; H26 -1.55 3.86 3.38; O27 -1.35 1.27 3.61; O28 -5.03 2.74 1.58; Ir(s) 1.20 -0.76 0.10; Ir(s) -0.10 1.45 0.05; Ir(s) -4.08 -0.78 0.00; Ir(s) -1.42 -0.87 -0.15; Ir(s) -2.80 1.58 -0.11; Ir(s) -5.50 1.55 -0.05; Ir(s) -4.21 3.79 -0.03; O(l) 2.62 3.03 1.26; O(l) -4.08 -3.89 1.26; O(l) -1.45 5.49 1.24"}}, "notes": ["Some of the clean face's values are from a cell of another width."], "doubts": ["Some of these results are doubtful; see the notes after them."], "notes_on_the_results": {"doubts": ["On PET-MAD 23 of 112 starts of Ir(C2H4)2(acac)* on the clean face broke up, so it may split as it lands. Its state is only the lowest that stayed whole."]}, "run_times": ["a search for a fragment's layers with the learned potential PET-MAD (179 atoms): 2,130 s on 16 vCPUs (AMD EPYC).", "anneals by molecular dynamics, and relaxations with a learned potential, and not DFT (162 atoms): 146 s on one shared H100.", "relaxations with a learned potential, and not DFT (162 atoms): 1 s on one shared H100.", "rev-vdW-DF2 relaxation of a slab in our DFT code, 4 runs (162 atoms): 179 to 242 s each on 16 vCPUs (AMD EPYC).", "a run of our DFT code that needed more memory, 3 runs (162 to 190 atoms): 199 to 470 s each on 16 vCPUs (AMD EPYC, Intel Xeon).", "rev-vdW-DF2 single point on a slab in our DFT code, with a search for lower electronic states, 3 runs (162 to 190 atoms): 805 to 1,369 s each on 32 vCPUs (Intel Xeon).", "a search for a fragment's poses with the learned potential PET-MAD (177 atoms): 3,212 s on 16 vCPUs (AMD EPYC).", "a search for a step's saddles with the learned potential PET-MAD, 2 runs (178 to 190 atoms): 1,206 to 4,044 s each on 16 vCPUs (AMD EPYC, Intel Xeon).", "a search for a fragment's poses among spectators with the learned potential PET-MAD (189 atoms): 2,689 s on 16 vCPUs (Intel Xeon).", "rev-vdW-DF2 search for a saddle and its ends in our DFT code, with the learned potential PET-MAD choosing the steps (190 atoms): 4,853 s on 16 vCPUs (Intel Xeon).", "r²SCAN+rVV10 single point on a slab in our DFT code, with a search for lower electronic states, 2 runs (162 to 190 atoms): 582 to 609 s each on 16 vCPUs (AMD EPYC).", "optB88-vdW single point on a slab in our DFT code, with a search for lower electronic states, 2 runs (162 to 190 atoms): 315 to 339 s each on 16 vCPUs (AMD EPYC, Intel Xeon).", "RPBE single point on a slab in our DFT code, with a search for lower electronic states, 2 runs (162 to 190 atoms): 204 to 291 s each on 16 vCPUs (Intel Xeon).", "rev-vdW-DF2 single point on a slab in our DFT code, with a search for lower electronic states (162 atoms): 308 s on 16 vCPUs (Intel Xeon).", "rev-vdW-DF2 force constants of an adsorbate by finite differences in our DFT code, 5 runs (190 atoms): 1,536 to 6,803 s each on 16 vCPUs (AMD EPYC, Intel Xeon)."]}